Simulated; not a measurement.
{"formula": "Ta3ZnC2", "space_group": "P6_3/mmc", "property": "optical response and colour of a metal", "method": {"name": "r²SCAN", "program": "dft", "known_error": "In our tests on 21 metals, its reflectance near 633 nm missed the measured one by 4 percentage points in the median, but by 19 to 28 in copper, TiN and AuAl₂, and in an earlier test by 38 in VN."}, "notes": ["The spectrum is that of independent particles, without local fields or spin–orbit coupling. The free electrons' damping isn't calculated, but taken as 0.1 eV. The transitions between bands are smeared by 0.1 eV, and their lifetimes, which would smooth peaks and dips, are left out.", "A reflectance is a flat surface's at normal incidence, and the colour is that of its mirror reflection in daylight. They and ε are means over polarisations. The film is free-standing and has that mean ε, and the sunlight is AM1.5G. The sphere is far smaller than the wavelength, and a value for a range is a mean over photon energy. The dip is the lowest clear local minimum from 390 to 750 nm, and its place is only rough.", "The lowest plasmon is taken as the first energy at which ε₁ rises through zero with an ε₂ under 2, or under 5 if that zero is sharp. The strongest peak of energy loss can lie far higher. Over 8 eV ε₁ often grazes zero, so the plasmon can be many eV wide, and another zero could have counted. Its energy hasn't been tested against measurement."], "values": {"unscreened_plasma_energy_of_free_electrons_eV": 3.25, "least_unscreened_plasma_energy_over_polarisations_eV": 2.94, "polarisation_of_plasmon_and_onset": "across c", "lowest_plasmon_eV": 19.65, "interband_onset_eV": null, "reflectance_percent": {"450 nm": 50, "550 nm": 58, "633 nm": 58, "650 nm": 57}, "permittivity_at_633_nm": {"ε1": 5.5, "ε2": 30}, "dip_in_reflectance": {"wavelength_nm": 420, "reflectance_percent": 48}, "interband_ε2": {"0.5 eV": 28, "0.75 eV": 38, "1 eV": 33, "1.25 eV": 29, "1.5 eV": 32, "2 eV": 30, "3 eV": 16, "5 eV": 7.4}, "colour_CIELAB": {"L*": 80, "a*": -2, "b*": 7, "C*": 7}, "sunlight_absorbed_by_an_opaque_piece_percent": 44, "daylight_through_a_10_nm_film_percent": 17, "width_of_hyperbolic_range_eV": 0.0, "absorption_of_a_small_sphere_in_water_um2_per_um3": {"400 to 700 nm": 12, "700 to 1350 nm": 3.6}, "mean_interband_ε2_from_800_to_2500_nm": 33}, "structure": {"cell": {"a": 3.138, "c": 18.611}, "sites": [["Ta", "2a", 0, 0, 0], ["Ta", "4f", "1/3", "2/3", 0.1334], ["Zn", "2b", 0, 0, 0.25], ["C", "4f", "1/3", "2/3", 0.5712]], "relaxed_in": "r²SCAN", "starting_structure": "a calculated one from the Open Quantum Materials Database"}, "ground_state": {"method": "r²SCAN", "program": "dft", "energy_above_hull_meV_per_atom": 68, "magnetic_order": "none"}, "notes_on_the_results": {"notes": ["The free electrons' plasma energy is 3.25 eV (3.4 across c and 2.9 along c). The plasmon is given for light polarised across c, where the crystal conducts best. That polarisation's ε₁ first rises through zero at 0.46 eV, but with an ε₂ of 37 that is too damped to count as a plasmon. The lowest zero that is sharp, or has little loss, is the plasmon at 19.65 eV.", "Up to 8 eV, the mean ε₂ of the transitions between bands has local peaks of 38 at 0.8 eV and 9.5 at 6.2 eV. For light polarised across c, the ε₂ of the transitions between bands is already over 1 at 0.3 eV, the lowest energy that is looked at, so no onset is given. A clear window, in which it stays under 1 just above the plasmon, is looked for only where the plasmon lies under 5 eV.", "At 633 nm, depending on the polarisation, it reflects 57% across c and 59% along c, a contrast of 2 points.", "Between 0.5 and 5 eV, a small sphere of it in water absorbs with its most prominent peak at 4.77 eV, where its cross-section for each volume is 56 μm² per μm³ and ε is −1.3 + 7.8i for the polarisation that absorbs most. The sphere's plasmon needs ε₁ near −3.5 and a small ε₂.", "From 6.46 eV to 7.48 eV, ε₁ is negative for one polarisation and positive for another, and that is the widest of several such stretches. But to count as hyperbolic it has to be larger in size than ε₂ in both, and no such range is 0.05 eV wide. Within that stretch it comes nearest at 6.68 eV, where ε is −1.0 + 8.7i across c and 0.97 + 6.6i along c."]}, "run_times": {"this_property": ["r²SCAN single point with independent-particle optics (12 atoms, 588 k-points, 141 bands, k·p interpolation between the k-points): 1.9 min on 4 vCPUs (Intel Xeon)."]}}